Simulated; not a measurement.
{"formula": "Pd2Au3In2", "space_group": "C2/m", "property": "orbital make-up of the electronic states", "method": {"name": "r²SCAN, with Löwdin's projections of the states", "program": "our DFT code", "known_error": "In our tests on 61 crystals, our DFT code and VASP agreed within 0.05 eV on a centre and 1 point on a share nine times in ten, but another choice of orbitals often changes a share by 10 to 60% of itself, and typically moves a centre by 0.1 eV, or by 0.3 for an early metal's d and 0.7 for a metal's p."}, "notes": ["Our DFT code projects the states on free atoms' orbitals, made orthogonal by Löwdin's method, and our own script averages over energy, so counts and shares are approximate.", "A shell's centre is the mean energy of the middle 80% of its filled states, over all its element's atoms, and its marks are the means around their 10% and 90% points. Its count includes its share of the bonds, so a formally empty shell has one too.", "Energies are from the Fermi level, and states are counted down to −12 eV, or −17 for In 5s and In 5p. A shell may have gaps between its marks, so its centre is a mean and needn't be a level. Weight in a distant band can pull a mark far out, and the centre too.", "Densities of states are of both spins, and are converged to about 5%, except beside narrow peaks and in dips. Those at the Fermi level are averaged over about 0.1 eV, so beside a steep edge they take in its tail.", "The rest of the states lies in shells that aren't named, such as most elements' outer s, or in no orbital, as between the atoms. Most metals' empty p shells aren't projected on, so their neighbours' counts and shares take in part of that weight.", "These states are calculated without spin–orbit coupling, which would split Au 5d and In 5p."], "values": {"filled_shells": {"Pd 4d": {"electrons_per_atom": 9.4, "centre_eV": -2.75, "lower_mark_eV": -5.0, "upper_mark_eV": -1.6}, "Au 5d": {"electrons_per_atom": 9.7, "centre_eV": -4.73, "lower_mark_eV": -6.1, "upper_mark_eV": -2.7}, "In 5s": {"electrons_per_atom": 1.2, "centre_eV": -6.44, "lower_mark_eV": -9.1, "upper_mark_eV": -1.3}, "In 5p": {"electrons_per_atom": 2.2, "centre_eV": -4.11, "lower_mark_eV": -7.5, "upper_mark_eV": -0.7}}, "states_at_the_fermi_level_per_eV_per_atom": 0.28, "mean_states_per_eV_per_atom_in_ranges_from_the_fermi_level": {"−1.5 to 0 eV": 0.39, "−0.3 to 0 eV": 0.31, "0 to 0.3 eV": 0.28, "0 to 1.5 eV": 0.29}, "shares_at_the_fermi_level_percent": {"In 5p": 32, "Pd 4d": 21, "Au 5d": 12, "In 5s": 11, "the rest": 25}, "states_at_the_fermi_level_per_eV_per_atom_of_its_element": {"Pd 4d": 0.2, "Au 5d": 0.08, "In 5s": 0.11, "In 5p": 0.32}}, "structure": {"cell": {"a": 9.021, "b": 4.144, "c": 6.71, "beta": 100.28}, "sites": [["Pd", "4i", 0.4161, 0, 0.2596], ["Au", "2a", 0, 0, 0], ["Au", "4i", 0.1355, 0, 0.4339], ["In", "4i", 0.2915, 0, 0.8335]], "relaxed_in": "r²SCAN", "starting_structure": "a calculated one from the Alexandria database"}, "ground_state": {"method": "r²SCAN", "program": "our DFT code", "energy_above_hull_meV_per_atom": 38, "magnetic_order": "none"}, "notes_on_the_results": {"notes": ["Within 1.5 eV of the Fermi level the density of states, per eV and atom and averaged over about 0.1 eV, is highest (0.51) at the lower end of that range. Within 1.5 eV of the Fermi level it is lowest (0.27) at the upper end of that range.", "The remaining notes are on the crystal's structure and ground state.", "Another structure of this formula, one from Alexandria in space group C2/m too but with its atoms arranged differently, lies 21 meV per atom below the crystal."]}, "run_times": {"this_property": ["Our DFT code, r²SCAN single point with density of states (7 atoms, 600 k-points, 3,240-point k-mesh for the density of states): 69 s on 16 vCPUs (Intel Xeon)."]}}